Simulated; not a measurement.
{"formula": "K2PuSnS4", "space_group": "P2/m", "property": "magnetic ordering temperature, exchange couplings and magnons", "method": {"name": "r²SCAN linear response, with a classical Monte Carlo", "program": "The DFT code and UppASD 6.0.2", "known_error": "Our tests had too few crystals with such spins to give its error."}, "notes": ["The spins are turned slightly, with all the electrons free to relax, and the energy is mapped on E = −Σ J e·e over pairs of unit vectors, so a positive J favours parallel spins.", "The response is on a k-mesh of 64 points, with 172 empty bands and a smearing of 0.05 eV.", "The Curie–Weiss temperature is much rougher than an ordering temperature, and can have the wrong sign where couplings compete.", "With the same couplings, quantum spins S would have mean-field and Curie–Weiss temperatures (S + 1)/S times as large as these classical ones.", "The remaining notes are on the crystal's structure and ground state.", "A partly filled 5f shell has several states in r²SCAN, and a calculation can end in one that is up to 0.1 eV per atom above the lowest, with another gap and another ranking of the magnetic orders.", "r²SCAN puts the filled 5f levels of plutonium too high and the empty ones too low, so the real gap may be much wider than r²SCAN's.", "r²SCAN+rVV10 can choose the wrong magnetic order, or give one to a crystal that really has none."], "caution": "Some of these results are doubtful; see the notes after them.", "structure": {"cell": {"a": 7.19, "b": 4.1, "c": 7.513, "beta": 107.93}, "sites": [["K", "1a", 0, 0, 0], ["K", "1e", 0.5, 0.5, 0], ["Pu", "1f", 0, 0.5, 0.5], ["Sn", "1g", 0.5, 0, 0.5], ["S", "2m", 0.2263, 0, 0.703], ["S", "2n", 0.2506, 0.5, 0.2968]], "relaxed_in": "r²SCAN+rVV10", "starting_structure": "a calculated one from the Alexandria database"}, "values": {"neel_temperature_K": null}, "ground_state": {"method": "r²SCAN+rVV10", "program": "dft", "energy_above_hull_meV_per_atom": 39, "magnetic_order": "antiferromagnetic"}, "notes_on_the_results": {"notes": ["Because of the f moments of Pu, none of the figures below is given as a value.", "In this calculation it is an insulator, with a gap of 0.27 eV. That is judged on a k-mesh, between whose points so narrow a gap may close. Its spins are Pu 4.22 μB, with what they induce around them. Spin–orbit coupling is left out, and the functional describes the f moments of Pu badly, so what follows may be far from the truth.", "The chief couplings in meV, each with the first atom's number of such neighbours and how their spins lie: Pu–Pu −3.28 (2 at 4.10 Å, opposed), −6.54 (2 at 7.19 Å, opposed), +1.14 (2 at 8.20 Å, parallel), −0.95 (4 at 8.28 Å, parallel), +0.03 (4 at 8.56 Å, parallel).", "All of one atom's couplings add up to: Pu +18.5 meV. In such a sum each counts as positive where it favours this order. The model fades them out between 7 and 14 Å, and each sum is of the faded ones, though the chief couplings are given whole. In the model, parallel spins lie 20 meV per spin above this order, with the structure held.", "In the model this order is stable against every small turn, so no spiral, canting or other order lies lower.", "In a classical Monte Carlo (UppASD) it orders at 36 K, against 72 K in mean field. In one direction its order has next to no stiffness, since its layers or chains are hardly coupled or since couplings cancel, and a lone layer or chain of such spins never quite orders. So the Monte Carlo's figure is only an estimate: the temperature at which the order spreads across the finite sample that was simulated, or across one of its layers. Whether and where the real crystal orders would depend on its anisotropy and on quantum fluctuations, which are left out. The Curie–Weiss temperature is −81 K for these classical spins.", "Magnons, by UppASD's linear spin-wave theory without anisotropy: their band is 9.8 meV wide, and long waves travel at 7.2 km/s in the fastest direction and 0.70 in the slowest.", "In our tests this response put near neighbours' couplings up to about 4 meV too far in favour of the order that it started from. With couplings as weak as these, that can decide whether the order is stable, and raise its temperature and its magnons' energies and speeds.", "The remaining notes are on the crystal's structure and ground state.", "The ground state's moments on plutonium are the spins alone, without the orbital moments that spin–orbit coupling brings. The real moments on plutonium, and their order, may be quite different, or they may vanish."]}, "run_times": {"this_property": ["r²SCAN single point (16 atoms, 48 k-points, spin-polarised, light settings): 9 s on 16 vCPUs (AMD EPYC).", "r²SCAN single point with exchange couplings (16 atoms, 4×4×4 k-mesh, spin-polarised): 5.7 min on 32 vCPUs (Intel Xeon).", "UppASD, classical Heisenberg Monte Carlo temperature scan with the model's ground state and spin waves (2 spins and 42 couplings per cell, supercells of some thousands of spins): 29 s on 16 vCPUs (AMD EPYC).", "Together these used 3.2 vCPU-hours."]}}